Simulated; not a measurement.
{"formula": "Cs2WBr6", "space_group": "Fm-3m", "property": "refractive index and optical absorption", "method": {"name": "r²SCAN+U+rVV10 by independent particles, moved to HSE06's gap, without excitons, local fields, phonons or spin–orbit coupling", "program": "dft", "known_error": "We have no test on magnets, and in our tests on 54 other crystals with direct gaps over 1.2 eV, it missed the refractive index measured below the gap by 3% on average."}, "notes": ["Those differ slightly, which adds to the error of any difference between the runs, and can by itself fail a check.", "In a magnet one shift for all transitions is crude, and those within an ion's own shell, which colour many such crystals, are missing. Its magnetic order, with its orbitals, has less symmetry than the given structure, and so adds to any difference between polarisations. Domains, or warmth, would average that part out. If p, d or f levels of W form a band edge, spin–orbit coupling mixes them, which can brighten a weak or forbidden transition, though not one that parity forbids, and can shrink the spread between polarisations.", "Spin–orbit coupling, which is left out, may change the gap and this spectrum.", "The onsets share the error of HSE06's gap. In our one test on a magnet of a 4d or 5d metal HSE06's gap was about 2 eV wider than the measured one, and in 44 magnetic insulators of 3d metals it missed by 0.7 eV on average.", "The remaining notes are on the crystal's structure and ground state.", "The magnetic orders were compared without spin–orbit coupling, which is strong on W, and can change which is lowest.", "r²SCAN+U+rVV10 can choose the wrong magnetic order, or give one to a crystal that really has none."], "caution": "Some of these results are doubtful; see the notes after them.", "values": {"refractive_index_at_long_wavelengths": 2.05, "electronic_permittivity": 4.21, "refractive_index_at_589_nm": 2.33, "abbe_number": null, "onset_of_direct_absorption_at_1_per_μm_eV": 1.45, "onset_above_band_gap_eV": 0.19, "onset_of_direct_absorption_at_10_per_μm_eV": 3.41, "direct_absorption_at_589_nm_per_μm": 4.2, "efficiency_of_an_ideal_solar_cell_0.5_μm_thick_by_direct_absorption_percent": 19.7}, "structure": {"cell": {"a": 10.678}, "sites": [["Cs", "8c", 0.25, 0.25, 0.25], ["W", "4a", 0, 0, 0], ["Br", "24e", 0.2397, 0, 0]], "relaxed_in": "r²SCAN+U+rVV10 (U = 3 eV on W)", "starting_structure": "a measured one from the Crystallography Open Database"}, "ground_state": {"method": "r²SCAN+U+rVV10", "program": "dft", "energy_above_hull_meV_per_atom": 0, "magnetic_order": "antiferromagnetic"}, "notes_on_the_results": {"notes": ["Every transition is moved down by 0.27 eV, which makes the least direct gap 1.36 eV, as in HSE06. The band gap in HSE06 is 1.26 eV, and without phonons nothing is absorbed between the two.", "The transition across r²SCAN+U+rVV10's least direct gap is forbidden or nearly so: its Kane energy 2|p|²/m is under 0.01 eV. No transition at that point up to 3.0 eV higher has a mean Kane energy of 1 eV.", "Some polarisation reaches 1 per μm at 1.43 eV, but from 1.66 to 1.98 eV none does, and only at 2.01 eV do they all. In between, the strongest absorption falls back to 0.01 per μm, at 1.72 eV.", "Up to 8 eV, the mean ε₂, smoothed, has 5 peaks, of which the lowest in energy and the most prominent are 0.40 at 1.6 eV, 1.2 at 2.3 eV, 3.1 at 4.8 eV and 4.4 at 7.7 eV.", "Light of 589 nm lies above the direct gap, so the index there is the real part of a complex one, which we haven't tested and which can change fast with the wavelength. The mean index rises by 0.0022 from 656 to 486 nm, for an Abbe number of 610.7, which doesn't count, since the crystal absorbs at or near those wavelengths.", "The mean indices, the absorption, its onsets and the efficiency are from n and k averaged over the three principal polarisations, whose permittivities are the eigenvalues of the complex tensor. The electronic permittivity is the mean of those eigenvalues in the static limit, and so needn't be the mean index squared. At 589 nm the three polarisations have indices of 2.28, 2.35 and 2.35, and coefficients 4πk/λ of 2.7, 3.0 and 7.0 per μm. The principal polarisations aren't all linear here, so their indices differ from those of linear ones, which give the birefringence. The onsets that are given for single polarisations are for linear ones, which needn't be these. Where the polarisations differ much, a real film or powder can be far from their mean, depending on its grains' size and orientation.", "Sunlight (AM1.5G) offers 37.2 mA/cm² above the band gap of 1.26 eV, of which a film 500 nm thick on a mirror, with no reflection at its front, absorbs 22.5 by direct transitions. With only the radiative loss of a perfect absorber with that gap, a film's efficiency would be 19.7%.", "The order of its spins splits polarisations that the given structure makes alike, so the spread of the onsets is unsure, and the birefringence may owe something to that order.", "A weaker band lies below the main absorption, and the onset at 1 per μm may be either's.", "The remaining notes are on the crystal's structure and ground state.", "The spins lie 7.6 Å or more apart and hardly couple, so they would be paramagnetic at all but the lowest temperatures.", "The gap in r²SCAN+U+rVV10 may be too narrow, but a U on Mo or W can also open a gap in a crystal that is really a metal."]}, "run_times": {"this_property": ["HSE06 single point with band energies (18 atoms, 15 k-points, bands at 5 k-points, spin-polarised): 61 s on 16 vCPUs (AMD EPYC).", "PBEsol+U single point, 2 runs (18 atoms, 4 k-points, spin-polarised): 9 to 11 s each on 4 vCPUs (AMD EPYC).", "PBEsol+U search for the lowest filling of the orbitals (18 atoms, 4 k-points, spin-polarised, light settings): 56 s on 4 vCPUs (AMD EPYC).", "HSE06 single point with band energies (18 atoms, 15 k-points, bands at 5 k-points, spin-polarised): 4.5 min on 32 vCPUs (Intel Xeon).", "r²SCAN+U+rVV10 single point with independent-particle optics, 2 runs (18 atoms, 64 k-points, spin-polarised): 44 s (1 k-point for the optics, 46 empty bands) and 20 min (115 empty bands) on 16 vCPUs (AMD EPYC).", "Together these used 8.4 vCPU-hours."]}}